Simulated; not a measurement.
{"reaction": "SiH3(NEt2) + NH3 → SiH2(NH2)(NEt2) + H2", "what": "Exchange of H in (diethylamino)silane with NH3, in the gas", "ligands": {"NEt2": "diethylamido", "NH2": "amido"}, "about": "Each species is calculated as one uncharged molecule in vacuum, in its lowest form found, whatever its form in a real solid, liquid or vapour. Molecules are chosen to fill series, and some have never been made.", "series": ["Exchange of H in SiH3Z with NH3, in the gas", "Exchange of H in SiH3(NEt2) with a co-reactant, in the gas"], "method": {"program": "The DFT code, in Gaussian basis sets, with all electrons and scalar relativity (X2C).", "structures": "Shapes, conformers and spins were searched with the learned potential OrbMol-v2. The lowest few of each spin were then relaxed in PBE0-D3(BJ), which also gave the harmonic vibrations. That used x2c-TZVPPall on C and H, and the energies' basis on other atoms.", "energies": "Single points on those structures, each with a search for lower electronic states, in x2c-TZVPPall (quadruple zeta from K on) with added diffuse functions, and with no counterpoise correction. Open shells are unrestricted, and so is a singlet where that lowers it. Each species has the spin that is lowest in ωB97M-V, which is the main method. ωB97M(2) is a double hybrid.", "CCSD(T)": "On restricted Hartree–Fock orbitals, in x2c-TZVPPall, plus MP2's change on going to x2c-QZVPPall with added diffuse functions. Hf to Hg instead have cc-pwCVTZ-PP and cc-pwCVQZ-PP, with core potentials. The valence is correlated, with any shells just under it, and the rest is frozen. It isn't extrapolated to a complete basis.", "thermal_terms": "An ideal gas at 1 bar, of rigid rotors with PBE0-D3(BJ)'s unscaled harmonic vibrations. The entropy of modes under about 100 cm⁻¹ is damped by Grimme's formula. Only one conformer counts, so entropies and free energies of floppy molecules are rough. All the methods share these terms, and the spin–orbit shift.", "charges_and_bond_orders": "Intrinsic charges and spin populations come from the DFT code's own form of intrinsic atomic orbitals, and bond orders are Wiberg–Mayer indices in similar orbitals.", "spin_orbit_coupling": "Only degenerate radicals' first-order lowering is counted, from their PBE0 orbitals, or for a free atom from the DFT code's built-in PBE atom."}, "check_against_measurements": "On 30 measured exchange enthalpies (nearly all the mean, per ligand, of replacing all of a centre's halides, methyls or hydrides with HF or water), ωB97M-V is off by a mean of 5 kJ/mol (11%), and passes the marks that were set beforehand. Its changes between like molecules are 19% off, and 58 of the 58 clear ones have the right sign. The other methods' mean errors are PBE0-D3(BJ) 15% on 32, r²SCAN-D4 10% on 32, ωB97M(2) 9.7%, CCSD(T) 7.6%. Cases that the two ωB97M functionals were probably fitted to don't count for those.", "check_of_the_search": "Of 139 random reactions that were searched again, with 2.5 times the effort and other random starts, 0 of 263 species and 2 of 32 saddles came out over 4 kJ/mol lower. The largest fall in a barrier was 41 kJ/mol (13%). The reaction enthalpies moved by a mean of 0.1 kJ/mol (0.04%). That leaves out 1 whose repeat hadn't ended.", "products_less_reactants": {"enthalpy_at_298_K_kJ_per_mol": {"ωB97M-V": -55.9, "PBE0-D3(BJ)": -50.8, "r²SCAN-D4": -58.1, "ωB97M(2)": -54.9, "CCSD(T)": -56.4}, "agreement": "The 5 values agree on its sign. They span 7 kJ/mol, or 13% of ωB97M-V's.", "its_parts_kJ_per_mol": {"ωB97M-V electronic energy": -43.4, "spin–orbit shift": 0.0, "PBE0-D3(BJ) zero-point energy": -15.3, "heating to 298 K": 2.7}, "PBE0-D3(BJ)_entropy_at_298_K_J_per_mol_K": -34, "ωB97M-V_Gibbs_energy_at_1_bar_kJ_per_mol": {"298 K": -46, "500 K": -40, "700 K": -35}, "D3(BJ)_dispersion's_part_of_PBE0's_value_kJ_per_mol": -4.4}, "barrier": {"path": "One step, in the reactant's spin, in which one molecule of the co-reactant binds to the centre, and passes a hydrogen to the leaving ligand's donor atom. No other mechanism was searched, and one may be faster. Any complex of the two reactants isn't calculated here. Where a Lewis acid meets a base such as NH3 or H2O, the barrier from their complex can be higher by 100 kJ/mol or more.", "search": "It's the lowest found in 40 tries with the learned potential OrbMol-v2, refined in PBE0-D3(BJ). Only the potential's own saddle, which lies close by, was followed downhill to both sides.", "check_against_measurements": "This kind of step is unchecked, as the check had no such case. A check on 9 measured activation energies (of β-hydride elimination from alkyls of B, Al and Ga, and of the decay of SiH4, Si2H6 and GeH4) missed its marks, as only 5 gave a saddle in PBE0. With ωB97M-V added for such saddles, 9 of the same cases give one, and ωB97M-V is off by a mean of 10 kJ/mol (6.3%), and most on Si2H6, whose saddle lies under its products. Its changes between like molecules are 83% off, and too few are clear for a verdict.", "from_the_separate_reactants_to_the_saddle_without_tunnelling": {"enthalpy_at_298_K_kJ_per_mol": {"ωB97M-V": 142.2, "PBE0-D3(BJ)": 127.7, "r²SCAN-D4": 125.8, "ωB97M(2)": 147.7, "CCSD(T)": 149.4}, "agreement": "The 5 values agree on its sign. They span 24 kJ/mol, or 17% of ωB97M-V's.", "its_parts_kJ_per_mol": {"ωB97M-V electronic energy": 150.3, "spin–orbit shift": 0.0, "PBE0-D3(BJ) zero-point energy": -1.9, "heating to 298 K": -6.2}, "PBE0-D3(BJ)_entropy_at_298_K_J_per_mol_K": -166, "ωB97M-V_Gibbs_energy_at_1_bar_kJ_per_mol": {"298 K": 192, "500 K": 225, "700 K": 258}, "D3(BJ)_dispersion's_part_of_PBE0's_value_kJ_per_mol": -10.3}, "saddle_in_PBE0-D3(BJ)": {"imaginary_wavenumber_cm⁻¹": 1362, "breaking": [{"bond": "N–H", "length_Å": 1.22, "order": 0.49}, {"bond": "Si–H", "length_Å": 1.873, "order": 0.3}], "forming": [{"bond": "H–H", "length_Å": 1.122, "order": 0.32}, {"bond": "Si–N", "length_Å": 1.88, "order": 0.57}], "moving_hydrogen's_intrinsic_charge_e": 0.26, "centre's_intrinsic_charge_e": 0.95, "atoms_Å": "Si 0.000 0.000 0.000; H 1.810 0.076 -0.475; H -1.443 -0.338 0.282; H -0.135 1.088 -1.003; C 2.728 -0.591 2.472; C 1.848 0.573 2.053; N 0.523 0.158 1.625; C -0.418 -0.021 2.721; C -1.064 1.274 3.187; H 2.920 -1.241 1.616; H 2.256 -1.189 3.254; H 3.689 -0.239 2.854; H 1.747 1.281 2.884; H 2.332 1.116 1.242; H -1.199 -0.717 2.410; H 0.104 -0.497 3.559; H -1.717 1.099 4.045; H -0.314 2.011 3.481; H -1.663 1.706 2.383; N 0.423 -1.550 -0.975; H 1.435 -0.869 -0.951; H 0.507 -2.390 -0.418; H -0.104 -1.743 -1.819"}}, "rates": {"method": "Transition-state theory for this one path, with no tunnelling or recrossing, for a free precursor molecule in 100 Pa of the co-reactant. It's capped where the step or its reverse would outrun the collisions of hard spheres 5 Å across. Where the two bind by over about 90 kJ/mol, most of the precursor can be held as their complex, and reacts more slowly than this. It's the forward rate alone, in the high-pressure limit, so a small molecule at a reactor's pressure can be far slower, and a surface far faster. The rates aren't checked against measurements, and an error of 10 kJ/mol changes one 8-fold at 300 °C. The methods share their entropies, whose error can be tenfold too, and isn't in the spread.", "200 °C": {"log10_of_the_rate_per_s": {"ωB97M-V": -14.4, "PBE0-D3(BJ)": -12.8, "r²SCAN-D4": -12.6, "ωB97M(2)": -15.0, "CCSD(T)": -15.2}, "spread_across_methods_in_powers_of_ten": 2.6, "in_ωB97M-V": {"set_by": "the saddle", "ΔH_kJ_per_mol": 142, "log10_of_the_prefactor_of_exp(−ΔH/RT)_per_s": 1.3}}, "300 °C": {"log10_of_the_rate_per_s": {"ωB97M-V": -11.6, "PBE0-D3(BJ)": -10.2, "r²SCAN-D4": -10.1, "ωB97M(2)": -12.1, "CCSD(T)": -12.2}, "spread_across_methods_in_powers_of_ten": 2.1, "in_ωB97M-V": {"set_by": "the saddle", "ΔH_kJ_per_mol": 143, "log10_of_the_prefactor_of_exp(−ΔH/RT)_per_s": 1.5}}, "400 °C": {"log10_of_the_rate_per_s": {"ωB97M-V": -9.5, "PBE0-D3(BJ)": -8.4, "r²SCAN-D4": -8.3, "ωB97M(2)": -10.0, "CCSD(T)": -10.1}, "spread_across_methods_in_powers_of_ten": 1.8, "in_ωB97M-V": {"set_by": "the saddle", "ΔH_kJ_per_mol": 144, "log10_of_the_prefactor_of_exp(−ΔH/RT)_per_s": 1.6}}}, "species": [{"species": "SiH3(NEt2)", "name": "(diethylamino)silane", "formula": "C4H13NSi", "spin": "singlet", "starts_relaxed": {"by the learned potential": 32, "by DFT, until clearly higher": 3}, "in_PBE0-D3(BJ)": {"bonds_to_the_centre": [{"ligand": "H", "count": 2, "distances_Å": {"Si–H": 1.486}, "bond_order": 0.94, "relaxed_force_constant_N_per_m": 279, "ligand's_intrinsic_charge_e": -0.14}, {"ligand": "H", "count": 1, "distances_Å": {"Si–H": 1.497}, "bond_order": 0.89, "relaxed_force_constant_N_per_m": 264, "ligand's_intrinsic_charge_e": -0.17}, {"ligand": "NEt2", "count": 1, "distances_Å": {"Si–N": 1.716}, "bond_order": 0.9, "relaxed_force_constant_N_per_m": 422, "ligand's_intrinsic_charge_e": -0.33}], "angles_degrees": {"H–Si–H": [107, 111], "H–Si–N": [108, 116]}, "centre's_charge_e": {"intrinsic": 0.78, "Bader": 2.83}, "dipole_moment_D": 1.19, "highest_filled_level_eV": -6.34, "orbital_gap_eV": 6.12, "zero_point_energy_kJ_per_mol": 431.2, "entropy_at_298_K_J_per_mol_K": 389, "strongest_harmonic_infrared_bands_[cm⁻¹,km/mol]": [[972, 349], [1232, 136], [2149, 175], [2213, 217], [3125, 86]], "atoms_Å": "Si 0.000 0.000 0.000; H 1.128 -0.502 -0.828; H -1.266 -0.701 -0.338; H -0.195 1.442 -0.351; C 2.005 1.199 2.777; C 1.722 -0.152 2.136; N 0.367 -0.321 1.645; C -0.693 -0.312 2.636; C -0.598 -1.451 3.636; H 1.388 1.362 3.662; H 1.808 2.013 2.076; H 3.050 1.262 3.088; H 2.402 -0.301 1.293; H 1.956 -0.949 2.850; H -0.728 0.644 3.178; H -1.646 -0.389 2.105; H -1.461 -1.437 4.306; H -0.575 -2.414 3.122; H 0.296 -1.376 4.257"}}, {"species": "NH3", "name": "ammonia", "formula": "H3N", "smiles": "N", "spin": "singlet"}, {"species": "SiH2(NH2)(NEt2)", "name": "amino(diethylamino)silane", "formula": "C4H14N2Si", "spin": "singlet", "starts_relaxed": {"by the learned potential": 36, "by DFT, until clearly higher": 3}, "in_PBE0-D3(BJ)": {"bonds_to_the_centre": [{"ligand": "H", "count": 2, "distances_Å": {"Si–H": 1.493}, "bond_order": 0.88, "relaxed_force_constant_N_per_m": 268, "ligand's_intrinsic_charge_e": -0.18}, {"ligand": "NH2", "count": 1, "distances_Å": {"Si–N": 1.714}, "bond_order": 0.89, "relaxed_force_constant_N_per_m": 391, "ligand's_intrinsic_charge_e": -0.37}, {"ligand": "NEt2", "count": 1, "distances_Å": {"Si–N": 1.71}, "bond_order": 0.88, "relaxed_force_constant_N_per_m": 436, "ligand's_intrinsic_charge_e": -0.34}], "angles_degrees": {"H–Si–H": [109], "H–Si–N": [103, 104, 115, 116], "N–Si–N": [110]}, "centre's_charge_e": {"intrinsic": 1.07, "Bader": 2.96}, "dipole_moment_D": 0.88, "highest_filled_level_eV": -6.24, "orbital_gap_eV": 6.03, "zero_point_energy_kJ_per_mol": 480.2, "entropy_at_298_K_J_per_mol_K": 417, "strongest_harmonic_infrared_bands_[cm⁻¹,km/mol]": [[319, 101], [872, 104], [963, 297], [2166, 183], [2182, 136]], "atoms_Å": "Si 0.000 0.000 0.000; H 0.714 0.361 -1.260; H -1.256 -0.723 -0.349; N 1.184 -0.899 0.855; H 0.977 -1.373 1.717; H 1.946 -1.332 0.362; C 0.478 2.161 3.051; C 0.425 2.234 1.534; N -0.537 1.320 0.946; C -1.926 1.721 1.015; C -2.314 2.810 0.026; H 0.782 1.163 3.371; H -0.494 2.379 3.498; H 1.194 2.884 3.448; H 0.210 3.263 1.220; H 1.416 1.998 1.137; H -2.546 0.838 0.835; H -2.160 2.052 2.034; H -3.364 3.087 0.147; H -1.716 3.713 0.167; H -2.167 2.468 -1.000"}}, {"species": "H2", "name": "hydrogen", "formula": "H2", "smiles": "[H][H]", "spin": "singlet"}], "run_times": ["search over shapes, conformers and spins, with the learned potential OrbMol-v2, 4 runs (2 to 21 atoms): 10 to 203 s each on 4 vCPUs (AMD EPYC).", "PBE0-D3(BJ) relaxations and vibrations, in the DFT code, 2 runs (19 to 21 atoms): 48 to 80 s each on 8 vCPUs (AMD EPYC).", "single points in four functionals, with PBE0's charges and bond orders, in the DFT code, 3 runs (19 to 23 atoms): 47 to 96 s each on 8 vCPUs (AMD EPYC).", "PBE0-D3(BJ) relaxations and vibrations, in the DFT code, 2 runs (2 to 4 atoms): 3 to 7 s each on 4 vCPUs (AMD EPYC).", "single points in four functionals, with PBE0's charges and bond orders, in the DFT code, 2 runs (2 to 4 atoms): 10 to 15 s each on 4 vCPUs (AMD EPYC).", "CCSD(T) in a triple-zeta basis, and MP2 in a quadruple-zeta one, in the DFT code, 3 runs (19 to 23 atoms): 98 to 373 s each on 16 vCPUs (AMD EPYC).", "CCSD(T) in a triple-zeta basis, and MP2 in a quadruple-zeta one, in the DFT code, 2 runs (2 to 4 atoms): 3 s each on 4 vCPUs (AMD EPYC).", "search for the saddle point, with the learned potential OrbMol-v2 (23 atoms): 497 s on 4 vCPUs (AMD EPYC).", "PBE0-D3(BJ) saddle search and vibrations, in the DFT code (23 atoms): 108 s on 8 vCPUs (AMD EPYC)."]}